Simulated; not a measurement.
{"series": "surface segregation, as the crystal changes (dopant: Si; its sublattice: cation sites; face: (10-10); cover: none)", "what_changes": "the crystal", "about": "These values are gathered from the members' own records, and the series may have further members that aren't given here. A pair of members is compared in the methods that have both. The methods disagree on it if two put it in opposite orders, each by more than any stated margin, and it's otherwise too close to tell if one is within that margin. Signs are counted likewise. A percentage is null where the mean size is within the margin. Agreement between methods doesn't show that they're right.", "quantities": [{"quantity": "the segregation energy from a deep layer to the lowest site in the outermost layer of the atoms that it replaces, with any cover left in place, in eV", "methods_and_checks": ["Plane-wave PAW DFT on slabs in the DFT code, with no zero-point terms. The structures were relaxed with r²SCAN+rVV10, and any other method is a single point on those. This sort of step missed our check against measurements. Against 6 measured segregation enthalpies on Si(001) and Ge(001), r²SCAN+rVV10 was off by 0.29 eV on average (53% of their mean size), and too low in 4. On the same structures the error was 0.30 eV (53%) in HSE06-D3(BJ), 0.26 eV (47%) in rev-vdW-DF2, 0.28 eV (51%) in RPBE. Of 9 differences over 0.3 eV between those cases, r²SCAN+rVV10 had the right sign in 8, and was off by 0.39 eV (72%) on average. The references are all one laboratory's, from growth that may not have reached equilibrium, and no compound was checked. RPBE has no dispersion term, so can put a state that dispersion binds, as it does a large adsorbed molecule, far too high. The methods' agreement is therefore also counted without it. "], "members": [{"member": "AlN", "note": "Its own record lists a doubt. Its deep reference's carrier lies at the surface, so the value depends on that depth.", "r²SCAN+rVV10": -1.02, "HSE06-D3(BJ)": -1.07, "rev-vdW-DF2": -0.88, "RPBE": -0.97}, {"member": "GaN", "note": "Its own record lists a doubt. Its deep reference's carrier is trapped far from the dopant, so the value depends on that depth.", "r²SCAN+rVV10": -0.27, "HSE06-D3(BJ)": -0.28, "rev-vdW-DF2": -0.1, "RPBE": -0.13}, {"member": "InN", "note": "The program warned of one of its states in HSE06-D3(BJ).", "r²SCAN+rVV10": -0.11, "HSE06-D3(BJ)": -0.06, "rev-vdW-DF2": -0.03, "RPBE": -0.14}], "agreement": {"margin": 0.03, "all methods but RPBE": {"on_each_member's_sign": {"agree": 2, "disagree": 0, "too_close_to_tell": 1}, "on_each_pair's_order": {"agree": 3, "disagree": 0}}, "all methods": {"on_each_member's_sign": {"agree": 2, "disagree": 0, "too_close_to_tell": 1}, "on_each_pair's_order": {"agree": 2, "disagree": 0, "too_close_to_tell": 1}}, "HSE06-D3(BJ) against r²SCAN+rVV10": {"on_each_member's_sign": {"agree": 3, "disagree": 0}, "on_each_pair's_order": {"agree": 3, "disagree": 0}, "mean_difference": -0.00333, "mean_absolute_difference_as_percent_of_the_mean_size": 7.9, "mean_absolute_difference_in_changes_between_members_as_percent_of_their_mean_size": 11.0}, "rev-vdW-DF2 against r²SCAN+rVV10": {"on_each_member's_sign": {"agree": 2, "disagree": 0, "too_close_to_tell": 1}, "on_each_pair's_order": {"agree": 3, "disagree": 0}, "mean_difference": 0.13, "mean_absolute_difference_as_percent_of_the_mean_size": 27.9, "mean_absolute_difference_in_changes_between_members_as_percent_of_their_mean_size": 9.9}, "RPBE against r²SCAN+rVV10": {"on_each_member's_sign": {"agree": 3, "disagree": 0}, "on_each_pair's_order": {"agree": 2, "disagree": 0, "too_close_to_tell": 1}, "mean_difference": 0.0533, "mean_absolute_difference_as_percent_of_the_mean_size": 15.7, "mean_absolute_difference_in_changes_between_members_as_percent_of_their_mean_size": 18.7}}}, {"quantity": "the segregation energy from a deep layer to the lowest site in the second outermost layer of the atoms that it replaces, with any cover left in place, in eV", "methods_and_checks": ["Plane-wave PAW DFT on slabs in the DFT code, with no zero-point terms. The structures were relaxed with r²SCAN+rVV10, and any other method is a single point on those. This sort of step missed our check against measurements. Against 6 measured segregation enthalpies on Si(001) and Ge(001), r²SCAN+rVV10 was off by 0.29 eV on average (53% of their mean size), and too low in 4. On the same structures the error was 0.30 eV (53%) in HSE06-D3(BJ), 0.26 eV (47%) in rev-vdW-DF2, 0.28 eV (51%) in RPBE. Of 9 differences over 0.3 eV between those cases, r²SCAN+rVV10 had the right sign in 8, and was off by 0.39 eV (72%) on average. The references are all one laboratory's, from growth that may not have reached equilibrium, and no compound was checked. RPBE has no dispersion term, so can put a state that dispersion binds, as it does a large adsorbed molecule, far too high. The methods' agreement is therefore also counted without it. "], "members": [{"member": "AlN", "note": "Its own record lists a doubt. Its deep reference's carrier lies at the surface, so the value depends on that depth.", "r²SCAN+rVV10": -1.26, "HSE06-D3(BJ)": -1.29, "rev-vdW-DF2": -1.18, "RPBE": -1.21}, {"member": "GaN", "note": "Its own record lists a doubt. Its deep reference's carrier is trapped far from the dopant, so the value depends on that depth.", "r²SCAN+rVV10": -1.18, "HSE06-D3(BJ)": -1.24, "rev-vdW-DF2": -1.07, "RPBE": -1.07}, {"member": "InN", "note": "The program warned of one of its states in HSE06-D3(BJ).", "r²SCAN+rVV10": -0.94, "HSE06-D3(BJ)": -0.96, "rev-vdW-DF2": -0.87, "RPBE": -0.87}], "agreement": {"margin": 0.03, "all methods but RPBE": {"on_each_member's_sign": {"agree": 3, "disagree": 0}, "on_each_pair's_order": {"agree": 3, "disagree": 0}}, "all methods": {"on_each_member's_sign": {"agree": 3, "disagree": 0}, "on_each_pair's_order": {"agree": 3, "disagree": 0}}, "HSE06-D3(BJ) against r²SCAN+rVV10": {"on_each_member's_sign": {"agree": 3, "disagree": 0}, "on_each_pair's_order": {"agree": 3, "disagree": 0}, "mean_difference": -0.0367, "mean_absolute_difference_as_percent_of_the_mean_size": 3.3, "mean_absolute_difference_in_changes_between_members_as_percent_of_their_mean_size": 12.5}, "rev-vdW-DF2 against r²SCAN+rVV10": {"on_each_member's_sign": {"agree": 3, "disagree": 0}, "on_each_pair's_order": {"agree": 3, "disagree": 0}, "mean_difference": 0.0867, "mean_absolute_difference_as_percent_of_the_mean_size": 7.7, "mean_absolute_difference_in_changes_between_members_as_percent_of_their_mean_size": 12.5}, "RPBE against r²SCAN+rVV10": {"on_each_member's_sign": {"agree": 3, "disagree": 0}, "on_each_pair's_order": {"agree": 3, "disagree": 0}, "mean_difference": 0.0767, "mean_absolute_difference_as_percent_of_the_mean_size": 6.8, "mean_absolute_difference_in_changes_between_members_as_percent_of_their_mean_size": 18.7}}}]}